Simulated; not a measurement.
{"formula": "Y2MnGe4O12", "space_group": "Cmme", "property": "effective masses", "method": {"name": "r²SCAN+U without spin–orbit coupling or phonons, as the bare bands' conductivity masses, averaged over each edge's carriers at 300 K", "program": "The DFT code and BoltzTraP2 26.3.1"}, "notes": ["A carrier's mass is the harmonic mean over directions.", "The distance to the next band is the least at one k-point, among the states within 0.1 eV of the edge.", "The moments are held in their order, which a real crystal may have lost at 300 K. Another order, even of nearly the same energy, can halve or double a heavy mass.", "Values are capped at 50 mₑ. A heavier mass is only rough, and the interpolation's noise can make it far too light.", "These masses can depend strongly on the U, and with the same U two codes differed by a quarter in one of our tests. Real carriers in such a crystal may hop as small polarons, which are left out.", "Coordinates of k are in the reciprocal axes of the conventional cell.", "The remaining notes are on the crystal's structure and ground state.", "In our tests on oxides of divalent Mn or Ni, the gap in r²SCAN with a U was mostly too narrow, by up to 1.8 eV.", "r²SCAN+U can choose the wrong magnetic order, or give one to a crystal that really has none."], "caution": "Some of these results are doubtful; see the notes after them.", "values": {"electron_mass_mₑ": 0.42, "electron_masses_by_direction_mₑ": {"along c": 0.42, "along a": 0.42, "along b": 0.43}, "electron_density_of_states_mass_mₑ": 0.42, "effective_density_of_conduction_states_at_300_K_per_cm3": 6.7e+18, "conduction_bottom_at": "Γ", "distance_to_the_next_conduction_band_of_its_spin_eV": 1.4, "hole_mass_mₑ": 26, "hole_masses_by_direction_mₑ": {"along c": 17, "along a": 28, "along b": "over 50"}, "hole_density_of_states_mass_mₑ": 11, "effective_density_of_valence_states_at_300_K_per_cm3": 9.2e+20, "valence_top_at": "zone-boundary point k = (0, 1, 0)", "distance_to_the_next_valence_band_of_its_spin_eV": 1.18}, "structure": {"cell": {"a": 13.959, "b": 14.108, "c": 4.985}, "sites": [["Y", "4a", 0.25, 0, 0], ["Y", "4e", 0.25, 0.25, 0], ["Mn", "4c", 0, 0, 0], ["Ge", "16o", 0.1126, 0.1345, 0.4934], ["O", "8m", 0, 0.1323, 0.6619], ["O", "8n", 0.1242, 0.25, 0.3319], ["O", "16o", 0.1149, 0.0529, 0.2372], ["O", "16o", 0.1966, 0.1328, 0.7493]], "relaxed_in": "r²SCAN+U (U = 1.7 eV on Mn)", "starting_structure": "a calculated one from the Materials Project"}, "ground_state": {"method": "r²SCAN+U", "program": "dft", "energy_above_hull_meV_per_atom": 6, "magnetic_order": "antiferromagnetic", "kind_of_order_is_decided_in_this_method": false}, "notes_on_the_results": {"notes": ["Holes, whose edge lies at the zone-boundary point k = (0, 1, 0): 17.2 mₑ along c, 27.5 along a and 52 along b, with a harmonic mean of 26.4. Their density-of-states mass, with all bands and valleys, is 11.1 mₑ. At the edge's own wavevector, the next band of its spin lies 1.33 eV lower. Among the states within 0.1 eV of the edge, that vertical distance falls to about 1.18 eV.", "The remaining notes are on the crystal's structure and ground state.", "The magnetic order is undecided, since the lowest states are too close to rank with confidence.", "The gap depends on the order: in r²SCAN+U and on the same k-points, another state, with a net moment of 5.0 μB per formula unit, has a gap that is 0.06 eV narrower."], "on_the_method": {"known_error": "We have no test on magnets or on bands as narrow as its holes', whose masses depend strongly on the functional and the U, and whose real carriers often hop as small polarons."}}, "run_times": {"this_property": ["r²SCAN+U single point with band energies, 6 runs (38 atoms, 80 k-points, spin-polarised): from 48 s (bands at 48 k-points) to 3.6 min (bands at 320 k-points) on 16 vCPUs (AMD EPYC), summing to 12 min.", "BoltzTraP2, band interpolation and Boltzmann transport (38 atoms, 4 bands, 374 irreducible k-points): 10 s on 4 vCPUs (AMD EPYC).", "Together these used 3.1 vCPU-hours."]}}